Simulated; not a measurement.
{"formula": "CoMnPtO6", "space_group": "P-31c", "property": "Bader charges", "method": {"name": "r²SCAN+U (U = 2.3 eV on Co and 1.7 eV on Mn), with Bader's analysis of the density", "program": "our DFT code", "known_error": "In our tests on over 100 crystals, our DFT code's and VASP's mean charges of an element differed by 0.01 e in the median, and by about 0.3 e at most, in perchlorates, where our DFT code's match a calculation with all the electrons."}, "notes": ["A Bader charge is not an oxidation state: in a salt it's usually smaller, and in an alloy it also counts how the atoms share the space.", "Our own script averages the atoms' charges, and gives any maximum of the density on a bond between two like atoms of a non-metal or metalloid to those atoms.", "Electrons between the atoms, as in an electride, count as an atom's unless the density has a maximum there.", "The values leave out spin–orbit coupling.", "The remaining notes are on the crystal's structure and ground state.", "r²SCAN+U can choose the wrong magnetic order, or give one to a crystal that really has none."], "caution": "The crystal's structure or ground state is in some doubt; see the notes after the results.", "values": {"mean_charges_e": {"Co": 1.56, "Mn": 2.03, "Pt": 1.83, "O": -0.91}, "mean_basin_volumes_Å3": {"Co": 6.8, "Mn": 7.1, "Pt": 11.3, "O": 10.0}}, "structure": {"cell": {"a": 4.864, "c": 8.283}, "sites": [["Co", "2c", "1/3", "2/3", 0.25], ["Mn", "2b", 0, 0, 0], ["Pt", "2d", "2/3", "1/3", 0.25], ["O", "12i", 0.0131, 0.344, 0.123]], "relaxed_in": "r²SCAN+U (U = 2.3 eV on Co and 1.7 eV on Mn)", "starting_structure": "a calculated one from the Alexandria database"}, "ground_state": {"method": "r²SCAN+U", "program": "our DFT code", "energy_above_hull_meV_per_atom": 134, "magnetic_order": "ferromagnetic"}, "notes_on_the_results": {"notes": ["The remaining notes are on the crystal's structure and ground state.", "The crystal comes out as a metal with its U, which suits insulators: a U favours moments, and an order of charges or orbitals that would open a gap can be missed."]}, "run_times": {"this_property": ["Our DFT code, r²SCAN+U single point with Bader charges (18 atoms, 600 k-points, spin-polarised): 30 s on 16 vCPUs (AMD EPYC)."]}}